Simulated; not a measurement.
{"formula": "PtSnO4", "space_group": "I4_1md", "property": "Seebeck coefficient against doping and temperature", "of": {"carriers": "holes"}, "method": {"name": "Boltzmann equation at a constant relaxation time, on HSE06's bands with spin–orbit coupling, as our own script fitted them to its levels and r²SCAN's", "program": "The DFT code and BoltzTraP2 26.3.1", "known_error": "In our only tests with gaps over 1 eV in r²SCAN, on three oxides and TiCoSb, whose gaps reach 2.2 eV, it fell short of all 14 measured coefficients, typically by a third."}, "notes": ["BoltzTraP2 interpolated the bands from 177 k-points that symmetry leaves distinct, and misses further points near the edges by about 1 meV.", "Each mass is that of one parabolic band with as many holes and the same conductivity or Seebeck coefficient.", "The values without an axis are for grains of all orientations side by side.", "While one sign of carrier conducts, the coefficient depends on how the relaxation time changes with energy, and not on its length. The second set of values has scattering in proportion to the density of states, which in doped crystals missed measurements by more, nearly always falling short, and sometimes had the wrong sign.", "Doping only moves the Fermi level in the static crystal's bands, which is crude at 10²¹ per cm³. Phonon drag and polarons are left out, and whether the crystal can be so doped or so heated isn't calculated.", "The remaining notes are on the crystal's structure and ground state.", "In our tests on compounds of Rh, Ir, Pd, Pt or Au with oxygen or a halogen, the gap in r²SCAN was typically 30 to 50% narrower than HSE06's, which may itself be too wide."], "caution": "Some of these results are doubtful; see the notes after them.", "values": {"net_doping_per_cm3": [1e+18, 1e+19, 1e+20, 1e+21], "seebeck_coefficient_microvolt_per_K": {"300 K": [720, 522, 326, 144], "600 K": [792, 594, 396, 200], "900 K": [826, 628, 430, 232]}, "seebeck_coefficient_with_scattering_by_density_of_states_microvolt_per_K": {"300 K": [646, 448, 254, 92], "600 K": [753, 555, 358, 174], "900 K": [808, 610, 412, 220]}, "seebeck_coefficient_by_axis_microvolt_per_K": {"a": {"300 K": [717, 519, 323, 143], "600 K": [795, 597, 399, 205], "900 K": [832, 634, 435, 238]}, "c": {"300 K": [723, 525, 329, 144], "600 K": [788, 590, 392, 194], "900 K": [818, 620, 421, 223]}}, "conductivity_over_relaxation_time_1e18_per_ohm_m_s": {"300 K": [0.007, 0.07, 0.69, 6.0], "600 K": [0.005, 0.05, 0.49, 4.5], "900 K": [0.0039, 0.039, 0.39, 3.7]}, "conductivity_over_relaxation_time_by_axis_1e18_per_ohm_m_s": {"a": {"300 K": [0.0059, 0.059, 0.58, 5.0], "600 K": [0.0042, 0.042, 0.41, 3.8], "900 K": [0.0034, 0.034, 0.34, 3.2]}, "c": {"300 K": [0.0092, 0.092, 0.91, 8.1], "600 K": [0.0065, 0.065, 0.64, 5.9], "900 K": [0.005, 0.05, 0.5, 4.6]}}, "fermi_level_below_the_valence_band_top_eV": {"300 K": [-0.15, -0.09, -0.03, 0.04], "600 K": [-0.37, -0.25, -0.13, 0.0], "900 K": [-0.6, -0.42, -0.24, -0.05]}, "conductivity_mass_in_electron_masses": {"300 K": [4.0, 4.0, 4.1, 4.7], "600 K": [5.7, 5.7, 5.7, 6.2], "900 K": [7.2, 7.2, 7.3, 7.7]}, "seebeck_mass_in_electron_masses": {"300 K": [5.8, 5.8, 5.8, 5.7], "600 K": [5.1, 5.1, 5.0, 4.8], "900 K": [4.4, 4.4, 4.4, 4.2]}, "highest_power_factor_over_relaxation_time_1e10_W_per_m_K2_s": {"300 K": 13, "600 K": 18, "900 K": 20}, "doping_at_that_power_factor_per_cm3": {"300 K": 7e+20, "600 K": 1e+21, "900 K": 1e+21}, "seebeck_coefficient_at_that_power_factor_microvolt_per_K": {"300 K": 166, "600 K": 200, "900 K": 232}, "gap_of_these_bands_eV": 2.63}, "structure": {"cell": {"a": 6.564, "c": 6.4}, "sites": [["Pt", "4a", 0, 0, 0], ["Sn", "4a", 0, 0, 0.4945], ["O", "8b", 0, 0.3073, 0.0001], ["O", "8b", 0, 0.309, 0.4929]], "relaxed_in": "r²SCAN", "starting_structure": "a calculated one, made by putting other elements into a structure from the Materials Project or the Crystallography Open Database and relaxing it with the learned potential PET-OMat"}, "ground_state": {"method": "r²SCAN", "program": "dft", "energy_above_hull_meV_per_atom": 18, "magnetic_order": "none"}, "notes_on_the_results": {"notes": ["The bands are r²SCAN's, corrected by a fit to HSE06's own levels at 38 k-points. Near the edges the fit misses a point that is left out of it by about 2 meV, on average.", "The bands have a gap of 2.63 eV, against a gap of 1.29 eV in r²SCAN with spin–orbit coupling.", "Within 0.3 eV of their top, the valence bands have maxima at a point near k = (0.57, 0, 0) (4 valleys, in one spin–orbit branch), at a point near k = (0.06, 0.05, 0.68) (2 valleys, in one spin–orbit branch, 0.06 eV lower) and at a point near k = (0, 0, 0.67) (2 valleys, in one spin–orbit branch, 0.06 eV lower). Here k is in the reciprocal axes of the conventional cell. Valleys with a barrier of under 15 meV between them count as one. Where the coupling parts the spins, a valley that is named for a point may lie beside it.", "The highest power factor is sought among the dopings of 10¹⁷ to 10²¹ per cm³ that give the coefficient the carriers' own sign, and leave the Fermi level within 0.5 eV of the gap. At 600 and 900 K it is still rising at one of those limits."]}, "run_times": {"this_property": ["r²SCAN+SOC single point with band energies, 5 runs (12 atoms, 4×4×4 k-mesh): from 12 s (bands at 36 k-points) to 25 s (bands at 98 k-points) on 16 vCPUs, summing to 90 s.", "r²SCAN+SOC single point with band energies, 2 runs (12 atoms, 4×4×4 k-mesh): 15 s (bands at 3 k-points) and 16 s (bands at 6 k-points) on 4 vCPUs (AMD EPYC).", "Gaussian-process model of a hybrid's correction to the bands, 3 runs: 1 to 2 s each on 4 vCPUs (Intel Xeon), summing to 5 s.", "HSE06+SOC single point with band energies, 2 runs (12 atoms, 3×3×3 k-mesh, light settings): 92 s (bands at 18 k-points) and 2.1 min (bands at 14 k-points) on 16 vCPUs (Intel Xeon).", "BoltzTraP2, band interpolation and Boltzmann transport (12 atoms, 12 bands, 177 irreducible k-points): 11 s on 4 vCPUs (AMD EPYC).", "BoltzTraP2, band interpolation and search for valleys (12 atoms, 12 bands, 177 irreducible k-points): 15 s on 4 vCPUs (Intel Xeon).", "Together these used 87 vCPU-minutes."]}}